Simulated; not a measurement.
{"formula": "Mn2BrCl4", "space_group": "Fdd2", "property": "Bader charges", "method": {"name": "r²SCAN+U+rVV10 (U = 1.7 eV on Mn), with Bader's analysis of the density", "program": "our DFT code", "known_error": "In our tests on over 100 crystals, our DFT code's and VASP's mean charges of an element differed by 0.01 e in the median, and by about 0.3 e at most, in perchlorates, where our DFT code's match a calculation with all the electrons."}, "notes": ["A Bader charge is not an oxidation state: in a salt it's usually smaller, and in an alloy it also counts how the atoms share the space.", "Our own script averages the atoms' charges, and gives any maximum of the density on a bond between two like atoms of a non-metal or metalloid to those atoms.", "Electrons between the atoms, as in an electride, count as an atom's unless the density has a maximum there.", "The remaining notes are on the crystal's structure and ground state.", "r²SCAN+U+rVV10 can choose the wrong magnetic order, or give one to a crystal that really has none."], "caution": "The crystal's structure or ground state is in some doubt; see the notes after the results.", "structure": {"cell": {"a": 12.386, "b": 16.221, "c": 6.694}, "sites": [["Mn", "16b", 0.1292, 0.0782, 0], ["Br", "8a", 0, 0, 0.2214], ["Cl", "16b", 0.0417, 0.104, 0.6814], ["Cl", "16b", 0.0415, 0.2, 0.139]], "relaxed_in": "r²SCAN+U+rVV10 (U = 1.7 eV on Mn)", "starting_structure": "a calculated one from the Alexandria database"}, "values": {"mean_charges_e": {"Mn": 1.49, "Br": -0.48, "Cl": -0.63}, "mean_basin_volumes_Å3": {"Mn": 11.3, "Br": 32.3, "Cl": 28.3}}, "ground_state": {"method": "r²SCAN+U+rVV10", "program": "our DFT code", "energy_above_hull_meV_per_atom": 126, "magnetic_order": "antiferromagnetic"}, "notes_on_the_results": {"notes": ["The remaining notes are on the crystal's structure and ground state.", "The crystal comes out as a metal with its U, which suits insulators: a U favours moments, and an order of charges or orbitals that would open a gap can be missed."]}, "run_times": {"this_property": ["Our DFT code, r²SCAN+U+rVV10 single point with Bader charges (14 atoms, 256 k-points, spin-polarised): 2.2 min on 16 vCPUs (Intel Xeon)."]}}